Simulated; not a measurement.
{"formula": "Hf2AgZn3", "space_group": "Fmmm", "property": "optical response and colour of a metal", "method": {"name": "r²SCAN", "program": "dft", "known_error": "In our tests on 21 metals, its reflectance near 633 nm missed the measured one by 4 percentage points in the median, but by 19 to 28 in copper, TiN and AuAl₂, and in an earlier test by 38 in VN."}, "notes": ["The spectrum is that of independent particles, without local fields or spin–orbit coupling. The free electrons' damping isn't calculated, but taken as 0.1 eV. The transitions between bands are smeared by 0.1 eV, and their lifetimes, which would smooth peaks and dips, are left out.", "A reflectance is a flat surface's at normal incidence, and the colour is that of its mirror reflection in daylight. They and ε are means over polarisations. The film is free-standing and has that mean ε, and the sunlight is AM1.5G. The sphere is far smaller than the wavelength, and a value for a range is a mean over photon energy.", "The lowest plasmon is taken as the first energy at which ε₁ rises through zero with an ε₂ under 2, or under 5 if that zero is sharp. The strongest peak of energy loss can lie far higher."], "structure": {"cell": {"a": 6.09, "b": 8.811, "c": 15.271}, "sites": [["Hf", "8f", 0.25, 0.25, 0.25], ["Hf", "8g", 0.2499, 0, 0], ["Ag", "8i", 0, 0, 0.1667], ["Zn", "8i", 0, 0, 0.3364], ["Zn", "16m", 0, 0.246, 0.4182]], "relaxed_in": "r²SCAN", "starting_structure": "a calculated one from the Alexandria database"}, "values": {"unscreened_plasma_energy_of_free_electrons_eV": 4.84, "least_unscreened_plasma_energy_over_polarisations_eV": 3.57, "polarisation_of_plasmon_and_onset": "along a", "lowest_plasmon_eV": 3.87, "interband_onset_eV": null, "width_of_clear_window_above_plasmon_eV": 0.0, "reflectance_percent": {"450 nm": 46, "550 nm": 55, "633 nm": 60, "650 nm": 60}, "permittivity_at_633_nm": {"ε1": -5.8, "ε2": 21}, "interband_ε2": {"0.5 eV": 21, "0.75 eV": 13, "1 eV": 17, "1.25 eV": 21, "1.5 eV": 20, "2 eV": 19, "3 eV": 11, "5 eV": 10}, "plasmonic_quality_−ε1/ε2_at_633_nm": 0.27, "colour_CIELAB": {"L*": 79, "a*": 1, "b*": 9, "C*": 9}, "sunlight_absorbed_by_an_opaque_piece_percent": 43, "daylight_through_a_10_nm_film_percent": 28, "width_of_hyperbolic_range_eV": 0.0, "absorption_of_a_small_sphere_in_water_um2_per_um3": {"400 to 700 nm": 17, "700 to 1350 nm": 5.7}, "mean_interband_ε2_from_800_to_2500_nm": 17}, "ground_state": {"method": "r²SCAN", "program": "dft", "energy_above_hull_meV_per_atom": 72, "magnetic_order": "none"}, "notes_on_the_results": {"notes": ["The free electrons' plasma energy is 4.84 eV (6.6 along a, 3.7 along b and 3.6 along c). The plasmon is given for light polarised along a, where the crystal conducts best. With the transitions between bands, the lowest plasmon lies at 3.87 eV, where that polarisation's ε₁ rises through zero and ε₂, with the free electrons' part, is 4.8. With such a loss a zero counts only if its width is under a fifth of its energy, and this one's width is 0.75 eV. By axis, the lowest plasmons are: 3.87 eV along a, none under 8 eV (a zero at 0.91 eV is too damped) along b and none under 8 eV (a zero at 0.88 eV is too damped) along c.", "Up to 8 eV, the mean ε₂ of the transitions between bands has local peaks of 26 at 1.8 eV, 10 at 4.9 eV and 10 at 6.4 eV. For light polarised along a, the ε₂ of the transitions between bands is already over 1 at 0.3 eV, the lowest energy that is looked at, so no onset is given. It is over 1 at the plasmon, so no clear window, in which it would stay under 1, opens there.", "At 633 nm, by axis, ε is −18 + 24i along a, 0.72 + 21i along b and 0.17 + 19i along c. Depending on the polarisation, it reflects 73% along a, 54% along b and 53% along c, a contrast of 20 points.", "Between 0.5 and 5 eV, a small sphere of it in water absorbs with its most prominent peak at 3.80 eV, where its cross-section for each volume is 44 μm² per μm³ and ε is −0.77 + 5.0i for the polarisation that absorbs most. The sphere's plasmon needs ε₁ near −3.5 and a small ε₂.", "From 0.88 eV to 3.86 eV, ε₁ is negative for one polarisation and positive for another, and that is the widest of several such stretches. But to count as hyperbolic it has to be larger in size than ε₂ in both, and no such range is 0.05 eV wide. Within that stretch it comes nearest at 1.00 eV, where ε is −19 + 18i along a, 4.1 + 19i along b and 6.5 + 20i along c."]}, "run_times": {"this_property": ["r²SCAN single point with independent-particle optics (12 atoms, 300 k-points, 150-point k-mesh for the optics, 191 bands, k·p interpolation between the k-points): 2.9 min on 4 vCPUs (Intel Xeon)."]}}